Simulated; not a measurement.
{"material": "amorphous SiO₂/largely crystalline HfO₂ with an oxide layer of Eu, at 3.6×10¹⁴ cations/cm²", "family": "thinner and thicker dipole layers between amorphous silica and largely crystalline hafnia", "design": {"dopant": "Eu", "codopant": null, "share": 50, "cations": 4}, "added_cations_1e14_per_cm2": {"Eu": 3.63}, "method": "Learned potentials made this structure. NEP89 quenched the two films, and PET-MAD relaxed them, and then, with every mass set to 25 u, melted the middle of the stack at 5000 K, held it at 3200 K for 4.5 ps, cooled it to 1400 K in 9 ps and then to 100 K, and relaxed it. r²SCAN in VASP at 420 eV (PAW, Γ point, dipole correction) then relaxed it for up to 12 steps, towards 0.12 eV/Å. Atoms tagged 0 stayed where the potentials put them, and those tagged 2 moved as one body. A threshold shift is the vacuum step of a blank, which is the same stack with a layer of HfO₂, less this stack's. The learned potential is poor for open 4f shells, so it melted Y in place of Eu, and only the DFT relaxation tells the two apart. There Eu is trivalent, with its 4f electrons held in the core, so their levels are left out of the gap. Our DFT code has no PAW file of Eu, Gd or Yb with 4f in the core, so VASP calculated these cells. The undoped ones are our DFT code's. The blank's layer has as many cations as this one. What HSE06 adds to the blank is taken from a blank with eight. No cell was tested for whether bonds still join the silica to the hafnia.", "check_against_measurements": "At this dose the method failed its check. With La, Al and Y, mean shifts from the blank were 0.165 V off, where predicting no shift gives 0.166, though the three came out in the measured order. From the stack with no layer, which wasn't the check's zero, they were 0.05 V off. The measured values were interpolated or scaled from other doses, and the other elements and quantities are unchecked at this one. No measured shift was compared for Eu.", "limits": "There is no silicon channel, gate metal or fixed charge, and the layer was put at the interface by hand. The potentials have no explicit long-range electrostatics. PET-MAD's energies favour large dipoles more than r²SCAN's do, so it probably exaggerates differences between layers. The slab's free faces can set its gap. The melt's height is fixed by an assumed volume for each oxide, which the added thickness mostly repeats.", "note": "This is one small glass. Its step scatters from glass to glass by 0.6 to 1.2 V, depending on the layer, so only the mean of many is a prediction. A state's shares are of its weight inside VASP's PAW spheres, and another division would give other shares.", "zero_of_the_shifts": "The blank only adds HfO₂ to HfO₂, which should shift nothing, yet its vacuum step lies 0.21 ± 0.05 V from that of the stack with no layer, for an unknown cause. So the zero of these shifts is unsure by about that much, and those from the blank were mostly more negative than the measured ones.", "threshold_shift_of_all_cells_V": {"mean": -0.26, "standard_error": 0.078, "cells": 127, "mean_from_the_stack_with_no_layer": -0.049}, "r2SCAN": {"vacuum_step_hafnia_less_silica_eV": 0.013, "slab_gap_eV": 3.585, "highest_filled_state_shares": {"Si": 0.0, "O": 0.93, "Hf": 0.05, "Eu": 0.02}, "lowest_empty_state_shares": {"Si": 0.19, "O": 0.46, "Hf": 0.04, "Eu": 0.32}, "threshold_shift_V": -1.948, "largest_force_left_eV_per_angstrom": 0.212, "dopants": {"Eu": {"effective_coordination_number": 5.06, "oxygen_bond_angstrom": 2.296, "share_of_its_oxygens_on_Si": 0.15, "share_of_its_oxygens_on_Hf": 0.9}}, "Si_O_Si_bridges": 46, "oxygens_on_one_Si": 4, "O_O_bonds": 0}, "structure_from_the_learned_potentials": {"cell_angstrom": [10.5, 10.5, 28.0], "elements": "Si O O O O Si Si O O O Si O Si O O Si Si O Si Si O O O O O O O Si O O Si O O O O O O O Si O Si Si O O Si O Si O O O O Si O O O O Si O O O Si O O Si O O Si O O Si Si Si O Hf Hf O O O O O O O O Hf O Hf O O O O O Hf O Hf O Hf O O O O O Hf Hf O O Hf Hf O O O O O Hf Hf O O O O Hf Hf O O O O Hf Hf O O O O Hf Hf O O Hf Hf O Hf Hf O O O Hf O Eu O Eu O Eu O O O Eu O", "tags": "0000010110110111001010101011001011000011011001010110110111100001101001002212221211111122212121211221211122121112221111221221121112222221122122111111111111", "positions_angstrom": [[2.89, 8.423, 5.862], [7.888, 6.806, 6.21], [8.286, 2.009, 7.188], [9.665, 8.575, 5.714], [4.387, 8.602, 5.286], [7.506, 1.787, 13.708], [6.776, 9.222, 8.743], [4.131, 3.23, 9.963], [2.337, 4.166, 14.309], [8.072, 8.752, 7.879], [0.202, 9.571, 12.558], [0.244, 5.61, 10.294], [1.938, 3.24, 6.929], [7.318, 10.427, 9.726], [7.843, 6.175, 13.121], [9.141, 5.735, 9.986], [1.843, 8.073, 8.403], [3.144, 2.26, 6.449], [8.201, 7.481, 12.246], [1.388, 6.0, 6.403], [6.242, 2.094, 10.622], [4.971, 0.527, 5.696], [1.673, 8.852, 12.366], [1.742, 9.541, 5.504], [8.463, 4.47, 10.751], [8.966, 5.626, 8.398], [8.553, 7.063, 10.682], [9.175, 3.621, 11.926], [0.643, 9.047, 7.861], [0.4, 2.81, 6.624], [0.219, 1.251, 10.297], [2.182, 4.626, 6.166], [4.121, 7.891, 11.711], [8.088, 3.257, 13.081], [7.006, 9.18, 5.451], [5.868, 2.868, 6.141], [1.496, 6.551, 7.935], [10.315, 5.756, 6.106], [2.505, 7.802, 11.52], [5.99, 8.214, 9.775], [8.16, 8.385, 6.285], [6.666, 0.6, 11.071], [7.581, 0.781, 12.392], [10.125, 0.452, 6.234], [8.85, 5.644, 6.774], [1.848, 1.605, 10.309], [0.329, 9.528, 6.324], [2.16, 8.076, 9.959], [4.987, 1.571, 8.2], [9.923, 2.399, 11.158], [2.004, 6.352, 12.08], [9.874, 1.693, 7.206], [10.467, 10.382, 11.112], [5.318, 10.228, 11.393], [2.157, 7.042, 5.426], [6.788, 8.312, 12.24], [5.515, 8.596, 11.289], [2.111, 3.941, 11.235], [9.472, 8.446, 12.678], [5.635, 9.435, 7.616], [4.702, 1.822, 6.607], [6.578, 3.609, 8.502], [3.113, 8.473, 7.479], [1.08, 5.141, 11.59], [0.484, 10.447, 13.857], [1.97, 3.516, 8.513], [2.519, 3.046, 9.941], [10.328, 1.296, 8.69], [8.047, 4.34, 6.31], [5.51, 2.656, 9.3], [7.188, 3.207, 7.032], [5.518, 9.542, 6.003], [3.566, 2.095, 20.886], [0.065, 0.625, 22.279], [1.801, 7.12, 17.539], [7.061, 2.095, 20.891], [5.31, 4.582, 22.656], [5.316, 7.023, 22.707], [4.18, 3.698, 16.71], [5.317, 9.832, 22.652], [10.348, 0.604, 16.619], [10.419, 4.54, 12.636], [8.803, 8.678, 18.999], [6.92, 5.316, 14.755], [3.281, 8.816, 16.938], [0.306, 4.41, 18.498], [0.062, 4.623, 20.699], [0.06, 7.346, 20.894], [0.07, 9.874, 20.695], [5.978, 1.88, 14.248], [1.818, 9.829, 22.65], [3.602, 5.278, 15.5], [3.563, 4.623, 20.7], [3.352, 4.458, 18.545], [0.063, 2.097, 20.893], [7.054, 4.451, 18.401], [1.856, 4.716, 16.955], [3.564, 7.344, 20.896], [8.811, 4.582, 22.655], [3.509, 1.403, 15.151], [7.068, 7.342, 20.888], [3.436, 9.997, 18.589], [8.793, 7.466, 17.179], [10.304, 6.185, 17.66], [1.818, 1.771, 22.702], [3.566, 0.625, 22.277], [5.201, 2.021, 16.322], [8.809, 7.027, 22.714], [8.931, 0.743, 18.672], [6.962, 1.288, 17.242], [8.81, 3.604, 18.94], [3.57, 9.869, 20.696], [7.064, 5.876, 22.283], [8.812, 3.212, 21.181], [5.308, 3.7, 19.043], [8.601, 6.202, 15.608], [3.864, 6.211, 17.526], [10.079, 3.552, 16.663], [7.062, 0.627, 22.282], [8.813, 8.462, 21.179], [5.377, 8.952, 19.005], [1.811, 4.579, 22.655], [8.817, 9.835, 22.647], [7.155, 6.373, 18.009], [8.917, 1.907, 16.814], [1.813, 8.46, 21.179], [0.178, 8.564, 16.987], [1.771, 8.614, 19.09], [4.579, 0.865, 17.781], [5.311, 1.775, 22.709], [5.312, 3.214, 21.181], [5.316, 8.46, 21.18], [1.807, 7.021, 22.708], [7.064, 9.872, 20.698], [0.059, 5.875, 22.284], [7.207, 10.143, 18.53], [1.836, 3.199, 19.095], [1.814, 3.213, 21.179], [3.56, 5.874, 22.286], [2.012, 6.682, 15.472], [8.811, 1.775, 22.708], [7.065, 4.62, 20.7], [0.086, 10.018, 18.463], [6.976, 3.897, 16.41], [0.433, 5.041, 15.276], [1.821, 0.483, 18.048], [5.373, 7.74, 17.139], [7.284, 8.92, 16.917], [3.777, 2.783, 13.493], [1.855, 5.831, 19.124], [8.506, 1.502, 14.898], [5.481, 6.509, 15.339], [1.703, 0.01, 15.682], [5.024, 4.379, 14.145]]}, "structure_after_r2SCAN": {"cell_angstrom": [10.5, 10.5, 28.0], "elements": "Si O O O O Si Si O O O Si O Si O O Si Si O Si Si O O O O O O O Si O O Si O O O O O O O Si O Si Si O O Si O Si O O O O Si O O O O Si O O O Si O O Si O O Si O O Si Si Si O Hf Hf O O O O O O O O Hf O Hf O O O O O Hf O Hf O Hf O O O O O Hf Hf O O Hf Hf O O O O O Hf Hf O O O O Hf Hf O O O O Hf Hf O O O O Hf Hf O O Hf Hf O Hf Hf O O O Hf O Eu O Eu O Eu O O O Eu O", "tags": "0000010110110111001010101011001011000011011001010110110111100001101001002212221211111122212121211221211122121112221111221221121112222221122122111111111111", "positions_angstrom": [[2.89, 8.423, 5.862], [7.888, 6.806, 6.21], [8.286, 2.009, 7.188], [9.665, 8.575, 5.714], [4.387, 8.602, 5.286], [7.695, 1.822, 13.598], [6.776, 9.222, 8.743], [4.162, 3.226, 9.955], [2.572, 4.332, 13.966], [8.072, 8.752, 7.879], [0.276, 9.638, 12.471], [0.34, 5.642, 10.231], [1.938, 3.24, 6.929], [7.325, 10.457, 9.67], [8.039, 6.142, 12.864], [9.237, 5.785, 9.954], [1.843, 8.073, 8.403], [3.144, 2.26, 6.449], [8.338, 7.534, 12.14], [1.388, 6.0, 6.403], [6.252, 2.097, 10.628], [4.971, 0.527, 5.696], [1.749, 8.899, 12.349], [1.742, 9.541, 5.504], [8.576, 4.492, 10.668], [8.966, 5.626, 8.398], [8.688, 7.168, 10.564], [9.279, 3.659, 11.853], [0.643, 9.047, 7.861], [0.4, 2.81, 6.624], [0.274, 1.246, 10.265], [2.182, 4.626, 6.166], [4.192, 7.93, 11.718], [8.158, 3.324, 12.966], [7.006, 9.18, 5.451], [5.868, 2.868, 6.141], [1.496, 6.551, 7.935], [10.315, 5.756, 6.106], [2.582, 7.853, 11.503], [6.02, 8.218, 9.783], [8.16, 8.385, 6.285], [6.755, 0.618, 11.054], [7.771, 0.806, 12.283], [10.125, 0.452, 6.234], [8.85, 5.644, 6.774], [1.908, 1.574, 10.255], [0.329, 9.528, 6.324], [2.221, 8.113, 9.941], [4.987, 1.571, 8.2], [10.023, 2.407, 11.132], [2.086, 6.388, 11.997], [9.874, 1.693, 7.206], [10.521, 10.334, 10.977], [5.42, 10.246, 11.423], [2.157, 7.042, 5.426], [6.906, 8.332, 12.206], [5.597, 8.615, 11.311], [2.166, 3.942, 11.172], [9.58, 8.49, 12.627], [5.635, 9.435, 7.616], [4.702, 1.822, 6.607], [6.578, 3.609, 8.502], [3.113, 8.473, 7.479], [1.181, 5.164, 11.524], [0.547, 10.651, 13.645], [1.97, 3.516, 8.513], [2.555, 3.022, 9.912], [10.328, 1.296, 8.69], [8.047, 4.34, 6.31], [5.532, 2.648, 9.302], [7.188, 3.207, 7.032], [5.518, 9.542, 6.003], [3.84, 2.276, 20.504], [0.339, 0.806, 21.897], [2.061, 7.327, 17.17], [7.335, 2.275, 20.509], [5.584, 4.763, 22.274], [5.59, 7.204, 22.325], [4.414, 3.903, 16.395], [5.591, 10.012, 22.27], [10.612, 0.864, 16.409], [10.516, 4.576, 12.551], [9.08, 8.836, 18.636], [7.109, 5.344, 14.498], [3.515, 9.052, 16.549], [0.584, 4.632, 18.15], [0.336, 4.803, 20.317], [0.334, 7.527, 20.512], [0.344, 10.054, 20.313], [6.166, 1.88, 14.09], [2.092, 10.01, 22.268], [3.803, 5.421, 15.162], [3.837, 4.804, 20.318], [3.614, 4.692, 18.196], [0.337, 2.278, 20.511], [7.319, 4.669, 18.109], [2.137, 4.928, 16.6], [3.837, 7.524, 20.514], [9.085, 4.763, 22.272], [3.72, 1.587, 14.888], [7.342, 7.523, 20.506], [3.695, 10.17, 18.249], [9.05, 7.665, 16.823], [10.584, 6.375, 17.214], [2.091, 1.951, 22.32], [3.84, 0.805, 21.895], [5.442, 2.226, 16.078], [9.083, 7.207, 22.332], [9.172, 0.906, 18.405], [7.193, 1.468, 16.996], [9.07, 3.77, 18.573], [3.843, 10.049, 20.314], [7.338, 6.057, 21.901], [9.086, 3.393, 20.799], [5.574, 3.9, 18.671], [8.771, 6.387, 15.282], [4.11, 6.43, 17.181], [10.335, 3.738, 16.367], [7.336, 0.808, 21.9], [9.087, 8.643, 20.797], [5.65, 9.138, 18.628], [2.085, 4.759, 22.273], [9.091, 10.016, 22.265], [7.44, 6.562, 17.652], [9.156, 2.123, 16.64], [2.087, 8.64, 20.796], [0.451, 8.783, 16.624], [2.051, 8.78, 18.721], [4.797, 1.071, 17.491], [5.585, 1.956, 22.327], [5.586, 3.395, 20.799], [5.59, 8.641, 20.798], [2.081, 7.202, 22.326], [7.338, 10.053, 20.316], [0.333, 6.055, 21.902], [7.473, 10.305, 18.195], [2.105, 3.425, 18.723], [2.088, 3.393, 20.797], [3.834, 6.055, 21.904], [2.295, 6.879, 15.118], [9.085, 1.956, 22.326], [7.338, 4.801, 20.318], [0.335, 10.203, 18.139], [7.218, 4.017, 16.134], [0.596, 5.259, 14.966], [2.079, 0.665, 17.798], [5.608, 7.994, 16.652], [7.602, 9.133, 16.541], [3.998, 2.869, 13.152], [2.092, 6.04, 18.753], [8.736, 1.613, 14.749], [5.681, 6.588, 14.953], [1.955, 0.182, 15.412], [5.293, 4.424, 13.857]]}, "run_times": ["melt and quench of 2 cells with the learned potential PET-MAD, 64 runs (154 atoms): 1,886 to 5,614 s each on 4 vCPUs (AMD EPYC, Intel Xeon).", "r²SCAN relaxation in VASP, 127 runs (154 atoms): 874 to 3,984 s each on 16 vCPUs (AMD EPYC, Intel Xeon).", "HSE06 single point in VASP, 4 runs (154 atoms): 1,485 to 1,872 s each on 16 vCPUs (AMD EPYC, Intel Xeon)."]}